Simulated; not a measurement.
{"formula": "Ba6SbAs2P", "space_group": "P2_1/c", "property": "band gap", "method": {"name": "HSE06, without phonons or spin–orbit coupling, but for the values that name the coupling", "program": "dft", "known_error": "In our tests on 150 semiconductors to which it gave 1 to 4 eV, HSE06 missed the measured gap by 0.3 eV on average, and was up to about 1 eV too narrow in ionic ones."}, "notes": ["The change that spin–orbit coupling makes to the gap is from HSE06 made self-consistent with it.", "In our tests on 16 gaps under 4 eV, HSE06 with the coupling was 0.2 eV narrower than measured on average, and it can be 1 eV narrower in an ionic crystal."], "structure": {"cell": {"a": 8.301, "b": 8.781, "c": 13.963, "beta": 123.76}, "sites": [["Ba", "4e", 0.1312, 0.1635, 0.4525], ["Ba", "4e", 0.2125, 0.7028, 0.3936], ["Ba", "4e", 0.4184, 0.1034, 0.2604], ["Sb", "2a", 0, 0, 0], ["As", "4e", 0.2086, 0.0659, 0.7257], ["P", "2d", 0.5, 0, 0.5]], "relaxed_in": "r²SCAN+rVV10", "starting_structure": "a calculated one from the Alexandria database"}, "values": {"band_gap_eV": 1.36, "gap_type": "direct", "valence_top_at": "Γ", "conduction_bottom_at": "Γ", "least_direct_gap_eV": 1.36, "band_gap_with_spin_orbit_eV": 1.31, "gap_type_with_spin_orbit": "indirect, but nearly direct", "least_direct_gap_with_spin_orbit_eV": 1.33}, "ground_state": {"method": "r²SCAN+rVV10", "program": "dft", "energy_above_hull_meV_per_atom": 97, "band_gap_eV": 1.05, "band_gap_with_spin_orbit_eV": 1.04, "magnetic_order": "none"}, "run_times": {"this_property": ["HSE06 single point with band energies (20 atoms, 12 k-points, bands at 7 k-points): 36 s on 32 vCPUs (AMD EPYC).", "HSE06 single point (20 atoms, 4 k-points): 11 s on 32 vCPUs (AMD EPYC).", "HSE06+SOC single point (20 atoms, 4 k-points): 43 s on 32 vCPUs (AMD EPYC).", "Together these used 48 vCPU-minutes."]}}